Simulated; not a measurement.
{"formula": "PdBi3", "space_group": "Im-3", "property": "Bader charges", "method": {"name": "r²SCAN+rVV10, with Bader's analysis of the density", "program": "our DFT code", "known_error": "In our tests on over 100 crystals, our DFT code's and VASP's mean charges of an element differed by 0.01 e in the median, and by about 0.3 e at most, in perchlorates, where our DFT code's match a calculation with all the electrons."}, "notes": ["A Bader charge is not an oxidation state: in a salt it's usually smaller, and in an alloy it also counts how the atoms share the space.", "Our own script averages the atoms' charges, and gives any maximum of the density on a bond between two like atoms of a non-metal or metalloid to those atoms.", "Electrons between the atoms, as in an electride, count as an atom's unless the density has a maximum there.", "The values leave out spin–orbit coupling."], "caution": "The crystal's structure or ground state is in some doubt; see the notes after the results.", "values": {"mean_charges_e": {"Pd": -0.53, "Bi": 0.18}, "mean_basin_volumes_Å3": {"Pd": 21.3, "Bi": 32.1}}, "structure": {"cell": {"a": 9.83}, "sites": [["Pd", "8c", 0.25, 0.25, 0.25], ["Bi", "24g", 0, 0.1574, 0.3397]], "relaxed_in": "r²SCAN+rVV10", "starting_structure": "a calculated one, made by putting other elements into a structure from the Materials Project or the Crystallography Open Database and relaxing it with the learned potential PET-OMat"}, "ground_state": {"method": "r²SCAN+rVV10", "program": "our DFT code", "energy_above_hull_meV_per_atom": 38, "magnetic_order": "none"}, "notes_on_the_results": {"notes": ["The remaining notes are on the crystal's structure and ground state.", "Learned potentials relaxed some other structures of this formula and put them higher, and DFT didn't calculate them, so one may still be lower."]}, "run_times": {"this_property": ["Our DFT code, r²SCAN+rVV10 single point with Bader charges (16 atoms, 6×6×6 k-mesh): 18 s on 16 vCPUs (AMD EPYC)."]}}